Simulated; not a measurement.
{"material": "amorphous SiO₂/largely crystalline HfO₂ with an oxide layer of Hg, at 10.9×10¹⁴ cations/cm²", "family": "thinner and thicker dipole layers between amorphous silica and largely crystalline hafnia", "design": {"dopant": "Hg", "codopant": null, "share": 50, "cations": 12}, "added_cations_1e14_per_cm2": {"Hg": 10.88}, "method": "Learned potentials made this structure. NEP89 quenched the two films, and PET-MAD relaxed them, and then, with every mass set to 25 u, melted the middle of the stack at 5000 K, held it at 3200 K for 4.5 ps, cooled it to 1400 K in 9 ps and then to 100 K, and relaxed it. r²SCAN at 500 eV (PAW, Γ point, dipole correction) then relaxed it for up to 12 steps, towards 0.12 eV/Å. Atoms tagged 0 stayed where the potentials put them, and those tagged 2 moved as one body. The undoped stacks' and crystalline oxides' values were calculated beforehand in the DFT code, with the same PAW files. A threshold shift is the vacuum step of a blank, which is the same stack with a layer of HfO₂, less this stack's. The blank's layer has as many cations as this one. What HSE06 adds to the blank is taken from a blank with eight. No cell was tested for whether bonds still join the silica to the hafnia.", "check_against_measurements": "At this dose the method failed its check. With La, Al and Y, mean shifts from the blank were 0.37 V off, where predicting no shift gives 0.29, though the three came out in the measured order. From the stack with no layer, which wasn't the check's zero, they were 0.20 V off. The measured values were interpolated or scaled from other doses, and the other elements and quantities are unchecked at this one. No measured shift was compared for Hg.", "limits": "There is no silicon channel, gate metal or fixed charge, and the layer was put at the interface by hand. The potentials have no explicit long-range electrostatics. PET-MAD's energies favour large dipoles more than r²SCAN's do, so it probably exaggerates differences between layers. The slab's free faces can set its gap. The melt's height is fixed by an assumed volume for each oxide, which the added thickness mostly repeats.", "note": "This is one small glass. Its step scatters from glass to glass by 0.6 to 1.2 V, depending on the layer, so only the mean of many is a prediction. A state's shares are as the DFT code divides it among the atoms, and another division would give other shares.", "zero_of_the_shifts": "The blank only adds HfO₂ to HfO₂, which should shift nothing, yet its vacuum step lies 0.41 ± 0.05 V from that of the stack with no layer, for an unknown cause. So the zero of these shifts is unsure by about that much, and those from the blank were mostly more negative than the measured ones.", "r2SCAN": {"vacuum_step_hafnia_less_silica_eV": -0.873, "slab_gap_eV": 0.624, "highest_filled_state_shares": {"Si": 0.04, "O": 0.82, "Hf": 0.0, "Hg": 0.14}, "lowest_empty_state_shares": {"Si": 0.01, "O": 0.51, "Hf": 0.03, "Hg": 0.45}, "threshold_shift_V": -0.492, "largest_force_left_eV_per_angstrom": 0.643, "dopants": {"Hg": {"effective_coordination_number": 2.27, "oxygen_bond_angstrom": 2.059, "share_of_its_oxygens_on_Si": 0.62, "share_of_its_oxygens_on_Hf": 0.42}}, "Si_O_Si_bridges": 40, "oxygens_on_one_Si": 16, "O_O_bonds": 0}, "structure_from_the_learned_potentials": {"cell_angstrom": [10.5, 10.5, 31.0], "elements": "Si O O O O Si Si O O O Si O Si O O Si Si O Si Si O O O O O O O Si O O Si O O O O O O O Si O Si Si O O Si O Si O O O O Si O O O O Si O O O Si O O Si O O Si O O Si Si Si O O O O Hf O O Hf Hf O O O O O Hf O O O O O Hf O O O Hf O O O O O O Hf O O Hf Hf Hf O O O O O Hf O O Hf Hf Hf O O Hf O O Hf O O O O Hf Hf O O Hf O Hf O Hf Hf O Hf Hf O Hg O Hg Hg O Hg O Hg O O O Hg O O Hg Hg Hg O Hg O Hg O Hg O", "tags": "111110100100100011010101010011010011110010011010100100100001111001011011112111211211121112121122212211112122121221111112222221212122112222122222111111111111111111111111", "positions_angstrom": [[8.08, 3.734, 16.842], [7.846, 7.899, 16.893], [2.344, 8.396, 13.664], [10.306, 2.536, 13.595], [6.498, 3.425, 17.016], [1.683, 9.349, 6.178], [9.145, 6.943, 9.81], [3.358, 4.165, 8.774], [4.925, 0.256, 5.936], [8.266, 8.07, 10.523], [9.61, 0.079, 6.363], [5.833, 0.377, 8.403], [3.631, 2.129, 11.78], [0.012, 7.313, 9.055], [5.95, 8.423, 5.606], [5.747, 9.278, 8.672], [8.47, 2.432, 10.272], [5.011, 2.905, 12.301], [7.364, 8.308, 6.45], [6.45, 3.704, 12.156], [2.105, 6.207, 8.022], [6.072, 5.254, 12.35], [8.967, 1.576, 6.184], [9.02, 5.209, 20.147], [4.511, 8.769, 7.727], [5.318, 8.678, 10.136], [7.072, 8.589, 8.034], [4.584, 9.181, 6.133], [8.549, 1.043, 11.156], [2.266, 2.803, 12.384], [1.116, 0.447, 8.483], [7.604, 3.308, 13.267], [8.209, 4.13, 6.875], [3.106, 8.949, 5.455], [9.554, 5.922, 11.007], [3.664, 0.674, 12.498], [7.148, 3.273, 10.746], [8.903, 3.249, 18.14], [8.014, 2.541, 7.107], [8.266, 6.064, 8.775], [8.608, 0.011, 12.443], [0.682, 6.831, 7.65], [0.907, 7.991, 6.572], [1.848, 3.89, 14.752], [8.738, 2.445, 14.049], [1.533, 2.036, 8.468], [1.134, 3.452, 13.366], [8.243, 2.182, 8.678], [1.422, 5.026, 10.246], [2.145, 10.183, 7.49], [6.48, 2.259, 6.699], [0.08, 4.691, 11.062], [10.131, 0.107, 7.92], [10.202, 5.732, 6.994], [10.459, 7.017, 16.758], [7.892, 6.78, 6.281], [8.597, 5.654, 7.225], [3.987, 2.076, 7.508], [8.492, 9.428, 6.043], [0.528, 4.741, 12.618], [3.796, 7.664, 13.8], [3.88, 6.322, 10.044], [9.814, 3.338, 10.574], [5.31, 1.259, 7.14], [0.48, 10.253, 5.484], [3.598, 2.054, 10.173], [3.064, 2.584, 8.706], [1.079, 0.289, 10.053], [9.938, 9.637, 12.665], [2.675, 5.5, 9.341], [3.984, 7.815, 10.697], [8.933, 6.807, 16.317], [8.376, 0.886, 13.826], [3.571, 7.449, 21.432], [1.911, 9.245, 23.731], [9.727, 7.938, 19.152], [3.777, 0.786, 20.236], [7.25, 7.716, 21.072], [8.91, 9.245, 23.73], [7.033, 0.642, 20.32], [1.891, 8.533, 21.72], [3.661, 8.918, 25.544], [0.312, 10.387, 17.996], [8.659, 2.832, 15.605], [3.736, 6.263, 14.631], [1.907, 1.272, 23.53], [5.511, 1.78, 17.593], [0.249, 4.505, 22.048], [1.972, 8.782, 16.443], [5.41, 3.993, 23.73], [7.09, 4.775, 21.968], [8.911, 3.996, 23.733], [5.464, 8.52, 21.393], [1.794, 9.33, 19.813], [3.66, 1.226, 25.484], [0.159, 6.478, 25.494], [3.662, 10.357, 24.013], [2.399, 6.756, 18.448], [7.16, 6.476, 25.489], [1.911, 3.996, 23.728], [6.88, 0.445, 17.797], [5.47, 1.994, 19.662], [3.605, 10.011, 21.875], [5.487, 3.572, 21.294], [0.163, 3.667, 25.543], [4.745, 1.302, 15.652], [5.41, 7.772, 25.12], [0.159, 10.359, 24.014], [0.951, 8.324, 18.185], [7.159, 3.667, 25.545], [6.852, 10.132, 21.958], [0.159, 8.92, 25.543], [8.908, 1.273, 23.533], [0.428, 7.312, 21.492], [3.57, 5.892, 20.08], [1.98, 4.443, 19.841], [1.935, 1.615, 20.111], [8.891, 3.751, 21.52], [9.108, 7.073, 20.796], [8.91, 7.773, 25.12], [8.911, 6.524, 23.536], [3.662, 6.476, 25.492], [5.41, 2.521, 25.119], [5.408, 1.272, 23.533], [0.16, 1.226, 25.486], [1.86, 3.271, 21.488], [7.158, 8.918, 25.544], [7.33, 2.421, 21.207], [5.408, 6.52, 23.536], [8.825, 0.131, 19.851], [8.91, 2.521, 25.119], [1.909, 7.774, 25.123], [8.344, 5.315, 16.516], [3.574, 4.793, 21.87], [0.161, 5.111, 24.02], [5.411, 9.243, 23.728], [3.661, 5.11, 24.018], [7.161, 1.225, 25.49], [0.237, 0.455, 20.197], [7.161, 5.108, 24.018], [1.909, 6.524, 23.539], [1.91, 2.521, 25.116], [7.162, 10.359, 24.016], [3.66, 3.667, 25.543], [6.493, 7.509, 18.31], [0.407, 10.082, 21.923], [1.618, 2.039, 17.464], [3.381, 2.688, 15.142], [5.045, 7.31, 19.598], [6.917, 8.068, 14.511], [5.37, 9.911, 19.931], [7.031, 6.794, 11.532], [4.39, 7.58, 12.272], [5.039, 4.632, 19.722], [7.289, 9.523, 12.514], [3.37, 10.167, 16.01], [10.282, 2.348, 20.899], [3.81, 2.353, 21.545], [0.463, 7.914, 14.369], [8.869, 0.146, 17.416], [3.078, 6.474, 16.531], [3.706, 0.98, 18.137], [1.054, 9.212, 11.477], [4.913, 8.646, 14.569], [5.489, 10.404, 12.508], [8.908, 7.25, 14.693], [0.22, 4.094, 18.731], [2.632, 8.547, 10.403]]}, "structure_after_r2SCAN": {"cell_angstrom": [10.5, 10.5, 31.0], "elements": "Si O O O O Si Si O O O Si O Si O O Si Si O Si Si O O O O O O O Si O O Si O O O O O O O Si O Si Si O O Si O Si O O O O Si O O O O Si O O O Si O O Si O O Si O O Si Si Si O O O O Hf O O Hf Hf O O O O O Hf O O O O O Hf O O O Hf O O O O O O Hf O O Hf Hf Hf O O O O O Hf O O Hf Hf Hf O O Hf O O Hf O O O O Hf Hf O O Hf O Hf O Hf Hf O Hf Hf O Hg O Hg Hg O Hg O Hg O O O Hg O O Hg Hg Hg O Hg O Hg O Hg O", "tags": "111110100100100011010101010011010011110010011010100100100001111001011011112111211211121112121122212211112122121221111112222221212122112222122222111111111111111111111111", "positions_angstrom": [[8.516, 3.811, 16.85], [8.044, 7.886, 16.874], [2.535, 8.449, 13.993], [10.294, 2.46, 13.475], [6.952, 3.656, 17.255], [1.683, 9.349, 6.178], [9.153, 6.935, 9.811], [3.358, 4.165, 8.774], [4.925, 0.256, 5.936], [8.274, 8.073, 10.513], [9.61, 0.079, 6.363], [5.833, 0.377, 8.403], [3.648, 2.131, 11.755], [0.012, 7.313, 9.055], [5.95, 8.423, 5.606], [5.747, 9.278, 8.672], [8.465, 2.467, 10.259], [5.014, 2.915, 12.305], [7.364, 8.308, 6.45], [6.442, 3.725, 12.123], [2.105, 6.207, 8.022], [6.045, 5.269, 12.317], [8.967, 1.576, 6.184], [9.217, 5.032, 20.179], [4.511, 8.769, 7.727], [5.279, 8.692, 10.143], [7.072, 8.589, 8.034], [4.584, 9.181, 6.133], [8.527, 1.094, 11.164], [2.274, 2.809, 12.31], [1.116, 0.447, 8.483], [7.607, 3.354, 13.227], [8.209, 4.13, 6.875], [3.106, 8.949, 5.455], [9.587, 5.953, 11.042], [3.678, 0.719, 12.563], [7.131, 3.306, 10.712], [9.486, 3.082, 17.932], [8.014, 2.541, 7.107], [8.266, 6.064, 8.775], [8.561, 0.056, 12.436], [0.682, 6.831, 7.65], [0.907, 7.991, 6.572], [1.856, 3.59, 14.78], [8.738, 2.468, 13.977], [1.533, 2.036, 8.468], [1.146, 3.355, 13.336], [8.243, 2.182, 8.678], [1.437, 5.041, 10.279], [2.145, 10.183, 7.49], [6.48, 2.259, 6.699], [0.096, 4.705, 11.097], [10.131, 0.107, 7.92], [10.202, 5.732, 6.994], [10.767, 7.378, 16.548], [7.892, 6.78, 6.281], [8.597, 5.654, 7.225], [3.987, 2.076, 7.508], [8.492, 9.428, 6.043], [0.56, 4.709, 12.665], [3.932, 7.643, 13.868], [3.881, 6.323, 10.049], [9.803, 3.375, 10.585], [5.31, 1.259, 7.14], [0.48, 10.253, 5.484], [3.641, 2.034, 10.158], [3.064, 2.584, 8.706], [1.1, 0.207, 10.032], [9.89, 9.703, 12.698], [2.675, 5.5, 9.341], [3.971, 7.8, 10.731], [9.237, 6.927, 16.291], [8.296, 0.921, 13.826], [3.726, 7.404, 21.434], [2.076, 9.226, 23.82], [10.006, 7.726, 19.072], [3.955, 0.79, 20.397], [7.435, 7.667, 20.956], [9.075, 9.226, 23.818], [7.205, 0.558, 20.394], [2.031, 8.441, 21.837], [3.827, 8.9, 25.632], [0.393, 10.401, 17.878], [8.762, 2.946, 15.507], [3.891, 6.21, 14.666], [2.072, 1.254, 23.618], [5.777, 2.134, 17.752], [0.437, 4.452, 22.123], [2.819, 8.92, 17.052], [5.575, 3.975, 23.818], [7.264, 4.717, 22.038], [9.076, 3.978, 23.822], [5.646, 8.444, 21.4], [1.834, 9.27, 19.902], [3.825, 1.207, 25.572], [0.324, 6.46, 25.583], [3.827, 10.339, 24.102], [2.497, 6.555, 18.479], [7.326, 6.458, 25.578], [2.077, 3.978, 23.817], [6.965, 0.626, 17.853], [5.672, 1.944, 19.811], [3.748, 9.967, 21.938], [5.697, 3.515, 21.43], [0.328, 3.648, 25.631], [5.129, 1.534, 15.761], [5.575, 7.754, 25.208], [0.325, 10.341, 24.103], [1.263, 8.239, 18.206], [7.324, 3.648, 25.633], [7.006, 10.037, 22.008], [0.325, 8.902, 25.631], [9.073, 1.254, 23.621], [0.53, 7.278, 21.55], [3.755, 5.794, 20.139], [2.213, 4.304, 19.941], [2.078, 1.496, 20.229], [9.07, 3.671, 21.646], [9.285, 6.942, 20.711], [9.075, 7.754, 25.209], [9.077, 6.506, 23.624], [3.827, 6.458, 25.58], [5.575, 2.503, 25.208], [5.573, 1.253, 23.622], [0.325, 1.208, 25.574], [2.025, 3.197, 21.686], [7.324, 8.9, 25.632], [7.532, 2.335, 21.284], [5.573, 6.501, 23.624], [8.978, -0.001, 19.831], [9.076, 2.503, 25.207], [2.075, 7.755, 25.212], [8.935, 5.373, 16.645], [3.731, 4.749, 21.949], [0.326, 5.093, 24.109], [5.576, 9.225, 23.816], [3.826, 5.092, 24.107], [7.326, 1.207, 25.579], [0.343, 0.364, 20.358], [7.326, 5.09, 24.106], [2.074, 6.506, 23.627], [2.076, 2.503, 25.204], [7.327, 10.341, 24.105], [3.825, 3.649, 25.632], [6.677, 7.396, 18.29], [0.54, 10.014, 22.044], [1.893, 1.352, 17.689], [3.603, 2.664, 15.072], [5.198, 7.233, 19.578], [7.109, 7.94, 14.405], [5.499, 9.876, 19.954], [7.022, 6.793, 11.494], [4.402, 7.56, 12.303], [5.214, 4.514, 19.802], [7.269, 9.539, 12.47], [4.055, 10.199, 16.137], [10.44, 2.254, 21.017], [3.982, 2.298, 21.685], [0.572, 7.781, 14.016], [8.917, 0.227, 17.412], [3.229, 6.427, 16.557], [3.836, 1.564, 18.214], [0.916, 9.144, 11.45], [5.138, 8.572, 14.563], [5.472, 10.396, 12.504], [9.078, 7.178, 14.626], [0.575, 3.904, 18.838], [2.574, 8.47, 10.525]]}, "run_times": ["melt and quench of 2 cells with the learned potential PET-MAD, 64 runs (168 atoms): 2,185 to 7,542 s each on 4 vCPUs (AMD EPYC, Intel Xeon).", "r²SCAN relaxation, 117 runs (168 atoms): 182 to 1,627 s each on 16 vCPUs (AMD EPYC, Intel Xeon).", "HSE06 single point, 3 runs (168 atoms): 560 to 1,955 s each on 16 vCPUs (AMD EPYC, Intel Xeon)."]}